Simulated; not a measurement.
{"series": "Wet etching by peracetic acid, as an oxidant, with 3 further water molecules: Si(OH)₃ bound to a dopant", "what_changes": "the group that leaves", "about": "These values are gathered from the members' own records, and the series may have further members that aren't given here. A pair of members is compared in the methods that have both. The methods disagree on it if two put it in opposite orders, each by more than any stated margin, and it's otherwise too close to tell if one is within that margin. Signs are counted likewise. A percentage is null where the mean size is within the margin. Agreement between methods doesn't show that they're right.", "quantities": [{"quantity": "the free-energy barrier at 25 °C, in kJ/mol, as the largest rise from the separate reactants, their complex or an intermediate", "methods_and_checks": ["Each cluster is a free molecule, whose name gives the bond that breaks after a dash, or as atoms 1 and 2 of its SMILES, and one step's rate isn't a film's etch rate. The functionals' values are def2-TZVPD single points by PySCF 2.15.1, in SMD water unless another continuum is named, on B3LYP-D4's structures, which a learned potential proposed, and with B3LYP-D4's vibrations. Any CCSD(T) is Psi4 1.11's DLPNO, with MP2's correction to the basis limit and ωB97M-V's solvation. The separate reactants are the cluster alone, and the etchant with its waters, each at 1 mol/L but for water, which is pure. Every method's barrier is along the path whose top is the lowest found by ωB97M-V, though it may start from a minimum beside that path, and every method's highest free energy is on that same path, which needn't be the lowest by the other methods. These calculations missed their check against measurements. ωB97M-V's barriers are 13 kJ/mol (17%) off on average for molecules in water, and order 49 of 53 clearly different pairs rightly, but its differences are about as far off as the measured ones are large. Against films' etch rates it's 27 kJ/mol (30%) off for Si, Ge and their compounds, and 44 (54%) too low for metals' oxides. It orders only 24 of 35 clear pairs of films rightly, and wrongly makes nitride faster than silica in dilute HF, and Ge slower than Si in H₂O₂.", "In our oxidations by peroxides, ωB97M-V is on average 14 kJ/mol (about 12% of the barrier) above CCSD(T) at 100 highest saddles whose O–O is over 1.7 Å, by up to 49, but on average level with it at 292 shorter ones. So a barrier with a long O–O is probably too high, and its choice between two mechanisms with unlike O–O lengths is unreliable.", "The products' complex is the lowest oxidised form that was found, which may lie further steps beyond the last saddle."], "members": [{"member": "Si(OH)₃–SiH₃", "note": "Oxidation in several steps.", "ωB97M-V": 83.9, "PBE0-D3(BJ)": 82.4, "r²SCAN-D4": 75.1, "LC-ωPBE-D3(BJ)": 92.2, "CCSD(T)": 94.6, "ωB97M-V in C-PCM": 87.0}, {"member": "Si(OH)₃–BH₃⁻", "note": "Oxidation in one step.", "ωB97M-V": 105.6, "PBE0-D3(BJ)": 87.9, "r²SCAN-D4": 46.7, "LC-ωPBE-D3(BJ)": 130.2, "ωB97M-V in C-PCM": 104.3}, {"member": "Si(OH)₃–PH₂", "note": "Oxidation in several steps. Its record lists a doubt.", "ωB97M-V": 88.3, "PBE0-D3(BJ)": 67.9, "r²SCAN-D4": 40.0, "LC-ωPBE-D3(BJ)": 105.9, "ωB97M-V in C-PCM": 89.6}, {"member": "Si(OH)₃–AsH₂", "note": "Oxidation in several steps. Its record lists a doubt.", "ωB97M-V": 88.1, "PBE0-D3(BJ)": 66.4, "r²SCAN-D4": 39.8, "LC-ωPBE-D3(BJ)": 104.2, "ωB97M-V in C-PCM": 90.0}, {"member": "Si(OH)₃–SbH₂", "note": "Oxidation in one step.", "ωB97M-V": 74.1, "LC-ωPBE-D3(BJ)": 77.7, "ωB97M-V in C-PCM": 78.9}]}, {"quantity": "the path's highest free energy above the separate reactants at 25 °C, in kJ/mol", "methods_and_checks": ["Each cluster is a free molecule, whose name gives the bond that breaks after a dash, or as atoms 1 and 2 of its SMILES, and one step's rate isn't a film's etch rate. The functionals' values are def2-TZVPD single points by PySCF 2.15.1, in SMD water unless another continuum is named, on B3LYP-D4's structures, which a learned potential proposed, and with B3LYP-D4's vibrations. Any CCSD(T) is Psi4 1.11's DLPNO, with MP2's correction to the basis limit and ωB97M-V's solvation. The separate reactants are the cluster alone, and the etchant with its waters, each at 1 mol/L but for water, which is pure. Every method's barrier is along the path whose top is the lowest found by ωB97M-V, though it may start from a minimum beside that path, and every method's highest free energy is on that same path, which needn't be the lowest by the other methods. These calculations missed their check against measurements. ωB97M-V's barriers are 13 kJ/mol (17%) off on average for molecules in water, and order 49 of 53 clearly different pairs rightly, but its differences are about as far off as the measured ones are large. Against films' etch rates it's 27 kJ/mol (30%) off for Si, Ge and their compounds, and 44 (54%) too low for metals' oxides. It orders only 24 of 35 clear pairs of films rightly, and wrongly makes nitride faster than silica in dilute HF, and Ge slower than Si in H₂O₂.", "In our oxidations by peroxides, ωB97M-V is on average 14 kJ/mol (about 12% of the barrier) above CCSD(T) at 100 highest saddles whose O–O is over 1.7 Å, by up to 49, but on average level with it at 292 shorter ones. So a barrier with a long O–O is probably too high, and its choice between two mechanisms with unlike O–O lengths is unreliable.", "The products' complex is the lowest oxidised form that was found, which may lie further steps beyond the last saddle."], "members": [{"member": "Si(OH)₃–SiH₃", "ωB97M-V": 83.9, "PBE0-D3(BJ)": 82.4, "r²SCAN-D4": 75.1, "LC-ωPBE-D3(BJ)": 92.2, "CCSD(T)": 94.6, "ωB97M-V in C-PCM": 87.0}, {"member": "Si(OH)₃–BH₃⁻", "ωB97M-V": 105.6, "PBE0-D3(BJ)": 87.9, "r²SCAN-D4": 46.7, "LC-ωPBE-D3(BJ)": 130.2, "ωB97M-V in C-PCM": 104.3}, {"member": "Si(OH)₃–PH₂", "ωB97M-V": 88.3, "PBE0-D3(BJ)": 67.9, "r²SCAN-D4": 40.0, "LC-ωPBE-D3(BJ)": 105.9, "ωB97M-V in C-PCM": 89.6}, {"member": "Si(OH)₃–AsH₂", "ωB97M-V": 88.1, "PBE0-D3(BJ)": 66.4, "r²SCAN-D4": 39.8, "LC-ωPBE-D3(BJ)": 104.2, "ωB97M-V in C-PCM": 90.0}, {"member": "Si(OH)₃–SbH₂", "ωB97M-V": 74.1, "LC-ωPBE-D3(BJ)": 77.7, "ωB97M-V in C-PCM": 78.9}]}, {"quantity": "the free energy of the whole reaction with the neutral reagent, between separate molecules with no explicit water at 25 °C, in kJ/mol", "methods_and_checks": ["Each cluster is a free molecule, whose name gives the bond that breaks after a dash, or as atoms 1 and 2 of its SMILES, and one step's rate isn't a film's etch rate. The functionals' values are def2-TZVPD single points by PySCF 2.15.1, in SMD water unless another continuum is named, on B3LYP-D4's structures, which a learned potential proposed, and with B3LYP-D4's vibrations. Any CCSD(T) is Psi4 1.11's DLPNO, with MP2's correction to the basis limit and ωB97M-V's solvation. The separate reactants are the cluster alone, and the etchant with its waters, each at 1 mol/L but for water, which is pure.", "Against eight measured equilibria, ωB97M-V's net reactions are 28 kJ/mol (109%) too favourable for the four in which HF replaces a borate's OH, and 6 (47%) off on average for the rest."], "members": [{"member": "Si(OH)₃–SiH₃", "ωB97M-V": -550.3, "PBE0-D3(BJ)": -522.1, "r²SCAN-D4": -530.3, "LC-ωPBE-D3(BJ)": -539.9, "CCSD(T)": -558.4, "ωB97M-V in C-PCM": -550.5}, {"member": "Si(OH)₃–BH₃⁻", "ωB97M-V": -488.2, "PBE0-D3(BJ)": -468.8, "r²SCAN-D4": -473.6, "LC-ωPBE-D3(BJ)": -482.0, "CCSD(T)": -499.0, "ωB97M-V in C-PCM": -486.0}, {"member": "Si(OH)₃–PH₂", "ωB97M-V": -409.3, "PBE0-D3(BJ)": -385.5, "r²SCAN-D4": -385.4, "LC-ωPBE-D3(BJ)": -401.5, "CCSD(T)": -412.6, "ωB97M-V in C-PCM": -411.1}, {"member": "Si(OH)₃–AsH₂", "ωB97M-V": -401.5, "PBE0-D3(BJ)": -378.6, "r²SCAN-D4": -379.3, "LC-ωPBE-D3(BJ)": -394.2, "CCSD(T)": -403.8, "ωB97M-V in C-PCM": -391.2}, {"member": "Si(OH)₃–SbH₂", "ωB97M-V": -438.5, "PBE0-D3(BJ)": -413.6, "r²SCAN-D4": -419.7, "LC-ωPBE-D3(BJ)": -433.5, "CCSD(T)": -444.9, "ωB97M-V in C-PCM": -427.0}], "agreement": {"margin": 4.0, "all methods": {"on_each_member's_sign": {"agree": 5, "disagree": 0}, "on_each_pair's_order": {"agree": 10, "disagree": 0}}, "PBE0-D3(BJ) against ωB97M-V": {"on_each_member's_sign": {"agree": 5, "disagree": 0}, "on_each_pair's_order": {"agree": 10, "disagree": 0}, "mean_difference": 23.8, "mean_absolute_difference_as_percent_of_the_mean_size": 5.2, "mean_absolute_difference_in_changes_between_members_as_percent_of_their_mean_size": 5.2}, "r²SCAN-D4 against ωB97M-V": {"on_each_member's_sign": {"agree": 5, "disagree": 0}, "on_each_pair's_order": {"agree": 10, "disagree": 0}, "mean_difference": 19.9, "mean_absolute_difference_as_percent_of_the_mean_size": 4.3, "mean_absolute_difference_in_changes_between_members_as_percent_of_their_mean_size": 5.8}, "LC-ωPBE-D3(BJ) against ωB97M-V": {"on_each_member's_sign": {"agree": 5, "disagree": 0}, "on_each_pair's_order": {"agree": 10, "disagree": 0}, "mean_difference": 7.34, "mean_absolute_difference_as_percent_of_the_mean_size": 1.6, "mean_absolute_difference_in_changes_between_members_as_percent_of_their_mean_size": 3.3}, "CCSD(T) against ωB97M-V": {"on_each_member's_sign": {"agree": 5, "disagree": 0}, "on_each_pair's_order": {"agree": 10, "disagree": 0}, "mean_difference": -6.18, "mean_absolute_difference_as_percent_of_the_mean_size": 1.4, "mean_absolute_difference_in_changes_between_members_as_percent_of_their_mean_size": 5.8}, "ωB97M-V in C-PCM against ωB97M-V": {"on_each_member's_sign": {"agree": 5, "disagree": 0}, "on_each_pair's_order": {"agree": 10, "disagree": 0}, "mean_difference": 4.4, "mean_absolute_difference_as_percent_of_the_mean_size": 1.1, "mean_absolute_difference_in_changes_between_members_as_percent_of_their_mean_size": 9.9}}}]}